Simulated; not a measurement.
{"property": "XPS core-level shifts at a defect", "host": "wurtzite GaN", "formula": "GaN", "space_group": "P6_3mc", "defect": "As on a site of N next to a vacancy of Ga", "symbol": "As_N–v_Ga(-3)", "charge": -3, "series": ["Core-level shifts of As in wurtzite GaN", "Core-level shifts of the host's atoms around a guest on a site of N next to a vacancy of Ga in wurtzite GaN"], "method": "Every value is calculated by DFT, and not measured, in the plane-wave PAW program VASP 6.6.1. The cell has 156 sites, on a lattice from r²SCAN in our DFT code, with one mean-value k-point, a cutoff of 410 eV, a finer grid for the density than usual and the PAW files As_GW, Ga_d_GW and N. The start is the lowest state of this charge in an earlier search of many sites, shapes and spins, in r²SCAN and HSE06. Its relaxation is in the meta-GGA r²SCAN, as a closed shell. That state's bonds, charges and core levels are used to choose at most three atoms, within 5.5 Å of the defect. On that structure, r²SCAN, the screened hybrid HSE06 and the GGA PBEsol give each one's binding energy as the difference of two total energies (ΔSCF), without and with a whole core hole. Its electron leaves the cell, the valence electrons relax, and the atoms and the other core electrons are held. The hole has no spin, and there is no spin–orbit coupling. Such an energy holds a constant of the PAW file, so only its shift is given, from a reference in the same supercell. Our own code aligns each cell with the perfect one by its far atoms' core levels, and takes out the potential of a charged defect's images, as Kumagai and Oba's point charges (Phys. Rev. B 89, 195205) in the crystal's calculated static permittivity. Bader charges are from critic2, with the smooth valence density summed in the whole density's basins, so they can differ from all-electron ones. The warm-ups start from neutral atoms' density, which in a charged cell draws a harmless warning from VASP's mixer (BRMIX).", "definitions": "A positive shift is to a higher binding energy. It's that between two peaks of one sample, with one Fermi level, in the limit of few defects. A defect that moves the Fermi level also moves all the peaks together, which isn't counted. A charged defect's own potential is counted, with no screening by free carriers or by a nearby defect of the other sign. The initial-state part is from the Kohn–Sham core level in the ground state, and the screening part is the rest, which is negative where the electrons screen the hole better than at the reference. The final state is the one that an SCF with a closed shell reached, and there are no satellites, widths or intensities. Few atoms lie beside a dilute defect, so a shift doesn't show that its peak could be seen. A small v is a vacancy.", "lab_check": "This method missed its lab check, whose mark was a mean miss of 25%. On 36 shifts of a host's atom with one or two known bonds changed, r²SCAN's mean miss was 0.63 eV, or 56% of the measured shifts' mean size (59% in HSE06 and 52% in PBEsol). Of the 34 that were measured at 0.3 eV or more, it gave 33 the right sign and 1 almost no shift, but it gave the smaller shift of Si–H in silicon the wrong sign. All are lines of O, C, Si, Ge or As, so no metal's line was checked, and none was measured at a lone defect in a bulk crystal. They are of the same bond at a surface, at an interface or in a film, where its strain, screening and charge differ. Our shift was too large in 13 of the 14 where our defect was charged (mostly O–H), and too small in 15 of the 22 where it was neutral. On 6 shifts between two forms of a guest, mostly in heavily doped or implanted samples, r²SCAN's mean miss was 2.55 eV (89%), with every sign right. Most of that miss is from two shifts in SiO₂ between forms of opposite charge, which it made about 2.5 times too large.", "known_error": "In our tests in r²SCAN, a cell about twice as large moved 35 shifts at 16 charged defects by a mean 0.02 eV (1.5% of their mean size) and at most 0.08, and 12 shifts at 6 neutral ones by a mean 0.04 eV (6%) and at most 0.15, at a deep defect in silicon. A cutoff of 600 eV with harder PAW files for the light elements moved 20 shifts by a mean 0.01 eV (0.7%). Like atoms' core levels in the perfect cells differ by up to 0.04 eV, and mostly by under 0.01, so a shift of under 0.1 eV means little. Searching 61 defects again, with three times the random moves, found a lower state at 7 of their 183 stable charges (4%).", "notes": ["This PAW file for As freezes the shallow 3d shell that holds the hole, which can put its shifts off, above all beside O or F. "], "lines": [{"line": "As 3d", "atom": "As1", "which": "the defect's own As", "neighbours_in_r²SCAN": "3 Ga at 2.32 to 2.33 Å and 3 N at 2.88 to 2.92 Å", "Bader_charge_in_r²SCAN_e": -0.58, "against": "the line of As_Ga(+2) in the same crystal", "shift_eV": {"r²SCAN": -6.74, "HSE06": -6.84, "PBEsol": -6.29}, "agreement_between_methods": "The three methods agree on the sign. They span 0.55 eV, or 8% of their mean size.", "parts_in_r²SCAN_eV": {"initial_state": -6.66, "screening": -0.08}, "alignment_and_images_included_in_r²SCAN_eV": -1.68, "reference_sites_in_r²SCAN": [{"neighbours": "4 N at 1.83 to 1.84 Å", "Bader_charge_e": 2.1}]}, {"line": "Ga 2p", "atom": "Ga5", "which": "the Ga whose bonds the defect changes most, or one of several such, which is on or near a site of its own, 2.3 Å from the nearest part of the defect", "neighbours_in_r²SCAN": "3 N at 1.97 to 1.98 Å and 1 As at 2.32 Å", "Bader_charge_in_r²SCAN_e": 1.26, "against": "the line of Ga in the perfect crystal", "shift_eV": {"r²SCAN": -1.49, "HSE06": -1.52, "PBEsol": -1.46}, "agreement_between_methods": "The three methods agree on the sign. They span 0.06 eV, or 4% of their mean size.", "parts_in_r²SCAN_eV": {"initial_state": -1.2, "screening": -0.29}, "alignment_and_images_included_in_r²SCAN_eV": -0.97, "reference_sites_in_r²SCAN": [{"neighbours": "4 N at 1.95 Å", "Bader_charge_e": 1.61}]}, {"line": "N 1s", "atom": "N3", "which": "the N whose bonds the defect changes most, or one of several such, which is on or near a site of its own, 2.2 Å from the nearest part of the defect", "neighbours_in_r²SCAN": "3 Ga at 1.84 to 1.86 Å", "Bader_charge_in_r²SCAN_e": -1.6, "against": "the line of N in the perfect crystal", "shift_eV": {"r²SCAN": -2.56, "HSE06": -2.63, "PBEsol": -2.45}, "agreement_between_methods": "The three methods agree on the sign. They span 0.18 eV, or 7% of their mean size.", "parts_in_r²SCAN_eV": {"initial_state": -2.54, "screening": -0.02}, "alignment_and_images_included_in_r²SCAN_eV": -0.97, "reference_sites_in_r²SCAN": [{"neighbours": "4 Ga at 1.95 Å", "Bader_charge_e": -1.61}]}], "structure_in_r²SCAN": {"shape": "One As lies 0.73 Å from a 4-fold site of N, with 3 Ga at 2.32 to 2.33 Å and 3 N at 2.88 to 2.92 Å. A 4-fold site of Ga is empty, 1.22 Å from the As.", "largest_force_eV_per_Å": 0.03, "triplet_above_the_closed_shell_at_this_structure_and_k_point_eV": 1.64, "nearest_and_most_shifted_atoms": {"columns": "atom, x, y and z (Å from the defect's middle), Bader charge (e), and initial-state shift (eV; As 3d, Ga 2p and N 1s) from its own site in the perfect crystal, or for one of the defect's own atoms from its reference", "rows": ["As1 0.000 -0.577 -0.199 -0.58 -6.66", "N2 -1.814 1.631 -0.535 -1.59 -2.51", "N3 1.822 1.631 -0.532 -1.60 -2.54", "N4 0.002 0.570 2.490 -1.61 -2.51", "Ga5 -1.633 -2.163 0.235 +1.26 -1.20", "Ga6 1.630 -2.167 0.240 +1.26 -1.19", "Ga7 0.003 -1.208 -2.440 +1.27 -1.16", "Ga8 0.000 -1.269 2.780 +1.62 -1.31", "Ga9 -1.578 1.481 2.770 +1.62 -1.32", "Ga10 1.582 1.481 2.772 +1.62 -1.32", "Ga11 -1.581 1.502 -2.373 +1.61 -1.36", "Ga12 1.588 1.503 -2.369 +1.61 -1.37", "Ga13 -1.588 3.314 0.183 +1.61 -1.34", "Ga14 1.596 3.310 0.189 +1.61 -1.35", "Ga15 -3.167 0.584 0.180 +1.61 -1.33", "Ga16 3.170 0.582 0.187 +1.61 -1.34"]}, "references": {"As_Ga(+2)": "One As lies on a 4-fold site of Ga, with 4 N at 1.83 to 1.84 Å."}, "primitive_cell_Å": ["3.1839 0.0000 0.0000", "-1.5920 2.7574 0.0000", "0.0000 0.0000 5.1846"], "supercell_matrix": [[3, -1, 1], [-2, -3, 2], [1, -2, -2]], "nearest_image_Å": 12.6}, "run_times": ["r²SCAN relaxation in VASP, with core levels and a triplet's single point, 2 runs (155 to 156 atoms): 820 to 1,138 s each on 16 vCPUs (AMD EPYC, Intel Xeon).", "r²SCAN relaxation of the perfect cell in VASP, with core levels (156 atoms): 701 s on 16 vCPUs (AMD EPYC).", "r²SCAN single point in VASP, and its Bader charges in critic2, 3 runs (155 to 156 atoms): 484 to 612 s each on 16 vCPUs (AMD EPYC).", "r²SCAN single points without a core hole and with each, in VASP, from a semilocal warm-up, 4 runs (155 to 156 atoms): 970 to 1,603 s each on 16 vCPUs (AMD EPYC, Intel Xeon).", "HSE06 single point without a core hole, in VASP, from a semilocal warm-up, 3 runs (155 to 156 atoms): 2,065 to 3,015 s each on 16 vCPUs (AMD EPYC, Intel Xeon).", "HSE06 single point with a core hole, in VASP, from a semilocal warm-up, 6 runs (155 to 156 atoms): 1,604 to 3,024 s each on 16 vCPUs (AMD EPYC, Intel Xeon).", "PBEsol single points without a core hole and with each, in VASP, from a semilocal warm-up, 4 runs (155 to 156 atoms): 443 to 2,012 s each on 16 vCPUs (AMD EPYC).", "PBEsol single point without a core hole, in VASP, from a semilocal warm-up (156 atoms): 181 s on 16 vCPUs (Intel Xeon)."]}